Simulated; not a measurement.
{"formula": "BaAg2GeSe2S2", "space_group": "C2", "property": "piezoelectric response", "method": {"name": "r²SCAN+rVV10, from the Berry phases and stresses of strained cells, the Born charges and the vibrations at Γ, at 0 K, with the response to a field in r²SCAN", "program": "dft", "known_error": "In our tests of r²SCAN on three crystals like wurtzite, d₃₃ was 2 to 20% from the measured one, and a soft crystal's coefficients, or those whose electrons' and atoms' parts largely cancel, can be much further off."}, "notes": ["The coefficients are the independent ones of one domain, in Voigt's notation, with x along a and y in the plane of a and b. e is for a held strain, and d for a free crystal. Both change sign in the inverted crystal.", "The remaining notes are on the crystal's structure and ground state.", "r²SCAN+rVV10 puts Cu's and Ag's filled d levels too high, so such a compound's gap is typically 0.6 to 1.1 eV too narrow, and can close."], "caution": "Some of these results are doubtful; see the notes after them.", "values": {"largest_longitudinal_e_C_per_m2": 0.28, "largest_longitudinal_d_pC_per_N": 7.7, "largest_shear_d_pC_per_N": 16.3, "size_of_hydrostatic_d_pC_per_N": 4.1, "largest_longitudinal_g_mV_m_per_N": 67.7, "largest_thickness_coupling_k2_percent": 1.3, "largest_shear_thickness_coupling_k2_percent": 2.6, "largest_clamped_film_e31f_C_per_m2": 0.27, "largest_harvesting_figure_GPa": 0.58, "e_C_per_m2": {"e14": -0.04, "e16": 0.18, "e21": 0.24, "e22": 0.13, "e23": 0.13, "e25": 0.0, "e34": 0.01, "e36": 0.16}, "d_pC_per_N": {"d14": -1.3, "d16": 14.1, "d21": 2.9, "d22": 1.0, "d23": 0.2, "d25": 2.4, "d34": 1.2, "d36": 12.8}, "elastic_constants_GPa": {"C11": 83.9, "C12": 27.8, "C13": 36.0, "C22": 53.0, "C23": 29.9, "C33": 83.7, "C44": 19.2, "C55": 16.1, "C66": 13.0, "C15": -12.9, "C25": -4.0, "C35": -10.8, "C46": -0.8}}, "structure": {"cell": {"a": 9.76, "b": 8.09, "c": 6.895, "beta": 133.08}, "sites": [["Ag", "2a", 0, 0, 0], ["Ag", "2a", 0, 0.3772, 0], ["Ba", "2b", 0, 0.7031, 0.5], ["Ge", "2b", 0, 0.212, 0.5], ["Se", "4c", 0.1964, 0.0455, 0.8846], ["S", "4c", 0.1829, 0.3656, 0.489]], "relaxed_in": "r²SCAN+rVV10", "starting_structure": "a calculated one from the Open Quantum Materials Database"}, "ground_state": {"method": "r²SCAN+rVV10", "program": "dft", "energy_above_hull_meV_per_atom": 4, "magnetic_order": "none"}, "notes_on_the_results": {"notes": ["The longitudinal e is largest in size along (x, y, z) = (0.74, 0.65, 0.19), at +0.28 C/m². Of that, −0.28 comes from the electrons with the atoms held, and +0.56 from the atoms' shifts.", "A plate's most nearly longitudinal thickness vibration has a coupling k² of up to 1.3%, with the plate's normal along (x, y, z) = (0.66, 0.72, 0.22). Along it, the static permittivity with the cell held is 12.1, and the stiffness against stretching is 56 GPa. A shear thickness vibration's k² is up to 2.6%, with the normal along (x, y, z) = (0.98, 0.00, 0.21). Its motion is along (x, y, z) = (0.00, 1.00, 0.00), with an e of 0.20 C/m² in size and a stiffness at zero field of 12.9 GPa. The static permittivity along that normal is 13.6.", "In a film that its substrate holds in the plane, the transverse coefficient e₃₁,f, which is the charge on its faces for a stretch in the plane, is up to 0.27 C/m² in size, with the film's normal along (x, y, z) = (0.71, 0.41, 0.58). With that normal, e₃₁,f is −0.27 C/m² for a stretch along (x, y, z) = (−0.63, 0.73, 0.26), against +0.07 for one across that. Of the −0.27, +0.25 comes from the electrons with the atoms held, and −0.52 from the atoms' shifts. The harvesting figure e₃₁,f²/ε is up to 0.58 GPa, with the normal along (x, y, z) = (0.73, 0.47, 0.49), where the film's relative permittivity is 14.4.", "In size, the largest longitudinal d is 7.7 pC/N, along (x, y, z) = (0.75, 0.59, 0.29). The largest voltage coefficient g of a plate with electrodes on its faces, which is d over the free crystal's permittivity, both along its normal, is 67.7 mV m/N, along (x, y, z) = (0.75, 0.64, 0.19). The largest shear coefficient of any cut is 16.3 pC/N in size, with the field along (x, y, z) = (0.94, 0.00, 0.35), and the shear in a plane that contains the field. The hydrostatic coefficient, which is the polarisation that an equal pressure on all sides gives, is 4.1 pC/N in size. For a field along the polar axis, in whichever sense gives the larger result, the least of the three principal strain coefficients is −0.3 pC/N. That is no further from zero than its error of 0.8 pC/N, so its sign isn't settled."]}, "run_times": {"this_property": ["r²SCAN+rVV10 finite-difference Γ-point phonons with their ground state (8 atoms, 192 k-points): 4.5 min on 16 vCPUs (Intel Xeon).", "r²SCAN DFPT permittivity and Born charges with their ground state (8 atoms, 192 k-points, further k-points of its own for the field's response): 98 s on 16 vCPUs (Intel Xeon).", "r²SCAN+rVV10 single point with Berry-phase polarisation, 9 runs (8 atoms, 7×7×7 k-mesh): 18 to 32 s each on 16 vCPUs (Intel Xeon), summing to 3.6 min.", "Together these used 2.6 vCPU-hours."]}}